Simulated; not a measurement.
{"formula": "PdPtAg", "space_group": "P3m1", "property": "relaxed structure and formation energy", "method": {"name": "r²SCAN", "program": "dft", "known_error": "On alloys and other crystals with few anions or none in our tests, it missed measured formation enthalpies by 0.05 eV per atom and volumes by 1.5% on average. Its competing phases and elements may have used any of our builds. Put on one zero, their energies agreed within 0.13 meV per atom in nine of ten, but about one magnetic run in fifty ended in another state."}, "notes": ["A learned potential took the relaxation's first steps, and DFT finished it. No distortion of lower symmetry was looked for, except any that an order of spins or orbitals brings, so the crystal may be unstable against one.", "The values with spin–orbit coupling rest on a further run, with no atom moved. All the others leave it out.", "The hull is built from a list of measured and predicted phases of these elements, in the same method. Most of those were relaxed by a learned potential and then loosely by DFT, which in a few left the potential's cell as it was.", "In our tests the cohesive energies of 22 transition metals missed by 0.4 eV per atom on average, and a compound carries its elements' errors in proportion.", "The states at the Fermi level are averaged over about 0.1 eV.", "The formation energy is relative to fcc Pd (ferromagnetic in r²SCAN, unlike the real metal; the moments lower that metal by about 10 meV per Pd atom), fcc Pt and fcc Ag.", "Our list of phases has no other structure of this formula, so none was compared."], "values": {"formation_energy_eV_per_atom": -0.043, "energy_above_hull_meV_per_atom": 28, "cohesive_energy_eV_per_atom": 4.26, "band_gap_eV": 0.0, "states_at_fermi_level_per_eV_per_atom": 1.02, "unenhanced_sommerfeld_coefficient_mJ_per_K2_per_mol_of_atoms": 2.41, "density_g_per_cm3": 14.47, "volume_Å3_per_atom": 15.66, "magnetic_order": "none", "formation_energy_with_spin_orbit_eV_per_atom": -0.041, "band_gap_with_spin_orbit_eV": 0.0, "states_at_fermi_level_with_spin_orbit_per_eV_per_atom": 0.96, "dimensions_of_bonding": 3, "is_polar": true, "nearest_neighbours_Å": {"Ag–Ag": 2.78, "Pd–Pd": 2.78, "Pt–Pt": 2.78}, "neighbours": {"Pd": "6 Pd at 2.78 Å, 3 Pt at 2.81 Å and 3 Ag at 2.83 Å [cuboctahedron]", "Pt": "6 Pt at 2.78 Å, 3 Pd at 2.81 Å and 3 Ag at 2.87 Å [cuboctahedron]", "Ag": "6 Ag at 2.78 Å, 3 Pd at 2.83 Å and 3 Pt at 2.87 Å [cuboctahedron]"}, "lowest_mixture_of_other_formulas": [{"formula": "Pd2PtAg", "space_group": "Cmmm", "share_of_atoms": 0.667, "formation_energy_eV_per_atom": -0.066, "structure_is_from": "OQMD"}, {"formula": "PtAg", "space_group": "R-3m", "share_of_atoms": 0.333, "formation_energy_eV_per_atom": -0.082, "structure_is_from": "the Materials Project"}], "energy_above_that_mixture_meV_per_atom": 28}, "structure": {"cell": {"a": 2.778, "c": 7.028}, "sites": [["Pd", "1a", 0, 0, 0], ["Pt", "1b", "1/3", "2/3", 0.329], ["Ag", "1c", "2/3", "1/3", 0.6683]], "relaxed_in": "r²SCAN", "before_relaxation": {"source": "a calculated one from the Alexandria database", "space_group": "P3m1", "cell": {"a": 2.805, "c": 7.099}, "sites": [["Pd", "1a", 0, 0, 0], ["Pt", "1b", "1/3", "2/3", 0.3281], ["Ag", "1c", "2/3", "1/3", 0.6675]]}}, "notes_on_the_results": {"notes": ["No lower state came from starting with parallel or opposed spins. The first, coarse run had moments, which died in the relaxation."]}, "run_times": {"relaxation_and_ground_state": ["The learned potential PET-MAD, first guess at the structure, which DFT may not use (3 atoms): 9 s on 4 vCPUs (AMD EPYC).", "r²SCAN single point, 15 runs: from 8 s (3 atoms, 845 k-points, light settings) to 46 s (6 atoms, 480 k-points, spin-polarised, light settings) on 4 vCPUs (AMD EPYC), summing to 4.8 min.", "r²SCAN single point (6 atoms, 576 k-points, spin-polarised, light settings): 16 s on 16 vCPUs (AMD EPYC).", "r²SCAN relaxation, 2 runs (3 atoms, 882 k-points, spin-polarised, 5 steps): 27 s each on 4 vCPUs (AMD EPYC).", "r²SCAN relaxation (3 atoms, 4,608 k-points, 7 steps): 17 s on 16 vCPUs (AMD EPYC).", "r²SCAN single point with band energies (3 atoms, 1,125 k-points, bands at 449 k-points): 17 s on 4 vCPUs (AMD EPYC).", "r²SCAN single point with density of states (3 atoms, 3,087 k-points): 24 s on 4 vCPUs (AMD EPYC).", "r²SCAN+SOC single point with density of states (3 atoms, 3,087 k-points): 24 s on 16 vCPUs (AMD EPYC).", "Together these used 41 vCPU-minutes."]}}